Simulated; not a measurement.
{"formula": "Ca2BiF", "space_group": "P2_1/c", "property": "band gap under pressure", "method": {"name": "r²SCAN+rVV10, from cells of slightly less and more volume with the shape and atoms relaxed, at 0 K", "program": "dft", "known_error": "In our tests of r²SCAN on nine mostly stiff crystals without moments, the gap's dE/d ln V was on average 1.0 eV from the measured one and its dE/dP 7 meV per GPa, though a soft crystal's error per GPa can be many times that."}, "notes": ["The slopes leave out spin–orbit coupling, which can change them.", "The remaining notes are on the crystal's structure and ground state.", "Without spin–orbit coupling, the gap in r²SCAN+rVV10 of a compound of Pb, Bi or Po can be far wider than the real one, as it is in PbTe and Bi₂Te₃.", "With spin–orbit coupling a gap in r²SCAN+rVV10 is usually too narrow, so it needn't be nearer the real one than the gap without."], "caution": "Some of these results are doubtful; see the notes after them.", "structure": {"cell": {"a": 9.001, "b": 6.67, "c": 7.064, "beta": 101.91}, "sites": [["Ca", "4e", 0.0428, 0.2398, 0.3807], ["Ca", "4e", 0.3574, 0.5064, 0.2185], ["Bi", "4e", 0.2821, 0.5113, 0.688], ["F", "4e", 0.0993, 0.0449, 0.6561]], "relaxed_in": "r²SCAN+rVV10", "starting_structure": "a calculated one from the Alexandria database"}, "values": {"gap_slope_with_pressure_meV_per_GPa": null, "gap_slope_with_log_volume_eV": null, "least_direct_gap_slope_with_log_volume_eV": null, "hydrostatic_bulk_modulus_GPa": 42.7}, "ground_state": {"method": "r²SCAN+rVV10", "program": "dft", "energy_above_hull_meV_per_atom": 18, "band_gap_eV": 1.48, "band_gap_with_spin_orbit_eV": 1.06, "magnetic_order": "none"}, "notes_on_the_results": {"notes": ["With 2% less and more volume (steps of 0.02 in ln V), and the shape and atoms relaxed, the pressure changes by +0.89 and −0.81 GPa, which is a bulk modulus of 42.7 GPa. Each 1% of volume changes a by 0.23%, b by 0.27% and c by 0.51%, and the angles too.", "The r²SCAN+rVV10 gap changes by −22 meV when squeezed and by +4 meV when stretched. Those make no single slope. The squeezed side alone gives a dE/d ln V of 1.11 eV and the stretched side 0.20, and neither counts as a result.", "The least direct gap changes by −24 meV when squeezed and by −10 meV when stretched. Those make no single slope. The squeezed side alone gives a dE/d ln V of 1.18 eV and the stretched side −0.49, and neither counts as a result."]}, "run_times": {"this_property": ["r²SCAN+rVV10 relaxation in a fixed cell, 7 runs (16 atoms, 90 k-points): from 12 s (1 step) to 34 s (4 steps) on 16 vCPUs (AMD EPYC), summing to 2.8 min.", "r²SCAN+rVV10 single point with band energies, 3 runs (16 atoms, 24 k-points): from 12 s (bands at 37 k-points) to 14 s (bands at 57 k-points) on 16 vCPUs (AMD EPYC), summing to 39 s.", "Together these used 55 vCPU-minutes."]}}